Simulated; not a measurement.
{"material": "amorphous Zn₀.₇Zr₀.₃O₁.₃ on Si", "family": "amorphous insulators on silicon, germanium and other cubic channels", "design": {"channel": "Si", "host": "Zn", "guest": "Zr", "share": 0.3, "nitrogen": 0}, "what": "one periodic stack of amorphous Zn₀.₇Zr₀.₃O₁.₃ and Si(001), with two interfaces", "formula": "Zn42Zr18O94Si88", "method": "A stack is periodic, with two abrupt interfaces on Si(001), and has no native oxide, interlayer, hydrogen or fixed charge. The insulator has just enough extra anions to take the electrons of the faces' cut bonds. The insulator was melted and quenched between the faces by the learned potential PET-MAD, with every mass set to 25 u, under restraints that keep the channel whole, its back bonds free of anions, the anions apart and the film unpolarised. Then r²SCAN relaxed it for up to about eight steps at one k-point, with the channel's inner planes held, and lined up the two sides by the potentials at their atoms. The insulator's edges are medians over 6 cells of the glass alone, which PET-MAD quenched and r²SCAN relaxed. They are from PBE0 with 1/ε∞ of exact exchange, in one snapshot of PET-MAD's zero-point and 300 K vibrations. The channel's edges are HSE06's at r²SCAN's lattice, with the valence edge raised as spin–orbit coupling raises r²SCAN's. The code is our DFT code, but for the channel's lattice and spin–orbit shift and the glass's ε∞, which are VASP's.", "check_against_measurements": {"summary": "This method failed its check, against internal photoemission from one group on 12 channels and photoemission from seven groups on silicon. Between channels, a change in the insulator's conduction edge over the channel's valence edge was 0.68 eV off (root mean square), where 0.5 was allowed and predicting no change gives 0.70. A change of insulator was 0.69 eV off for electrons, against 0.64, and 0.87 for holes, against 0.92. Without silica, both were about twice as far off as predicting no change. Against internal photoemission, the conduction edges of insulators other than silica lay 0.5 eV too low on silicon, on average, and 0.5 eV too high on germanium. Barriers for holes were 0.7 eV too high on average, and Al₂O₃'s and HfO₂'s on silicon 0.9 to 2.3 eV too high. Nine of the alloy channels weren't compared, SiGe among them. The channel's gap, which the barrier for electrons subtracts, is unchecked, as are the density, the permittivity and the bonds.", "properties": {}}, "caveats": ["The potential feels no long-range field, and it sets where the ions near the interface end up, and so the interface's dipole. Melting eight pairs again in r²SCAN moved their mean barriers by up to 0.7 eV, and the standard errors leave that out.", "A stack has a gap if r²SCAN gives it over 0.3 eV at its one k-point. The others are averaged in, and the mean is unsound if they are the majority.", "By our own rule, a cell is partly crystallised if its cations' strongest Bragg peak is over half a perfect crystal's. Glassy ones have 0.15 to 0.4 of it, and some lie between.", "The hybrid's gaps of these glasses can miss those of real films by about 2 eV either way. Silica's is 9.9 eV against a measured 8.9 (Afanas'ev and Stesmans, 2000)."], "this_stack": {"electron_barrier_ev": 0.267, "hole_barrier_ev": 2.818, "r2scan_gap_at_one_k_point_ev": 1.147}, "mean_of_all_stacks": {"electron_barrier_ev": 0.128, "hole_barrier_ev": 2.956, "percent_with_a_gap": 80.0}, "partly_crystallised": false, "strongest_bragg_peak_of_the_cations": 0.178, "mean_atom_of_the_channel_faces": {"bonds_to_insulator_anions": 2.0, "bonds_to_insulator_cations": 0.0, "bonds_along_the_face": 0.0, "share_with_under_four_bonds": 0.0}, "largest_force_left_ev_angstrom": 0.07, "quench_ps": 15.3, "structure_from_learned_potential": {"lattice_angstrom": [[10.88, 0.0, 0.0], [0.0, 10.88, 0.0], [0.0, 0.0, 32.756]], "sites_fractional": [["Si", 0.0305, 0.0203, 0.4218], ["Si", 0.2368, 0.2258, 0.41], ["Si", 0.0205, 0.5169, 0.417], ["Si", 0.2361, 0.7204, 0.4169], ["Si", 0.5161, 0.0328, 0.4176], ["Si", 0.7378, 0.2379, 0.4161], ["Si", 0.5248, 0.5242, 0.4141], ["Si", 0.7377, 0.7304, 0.415], ["Si", 0.1247, 0.3755, 0.374], ["Si", 0.3783, 0.121, 0.3703], ["Si", 0.1284, 0.8728, 0.3781], ["Si", 0.3775, 0.6239, 0.373], ["Si", 0.6281, 0.3756, 0.3744], ["Si", 0.8828, 0.123, 0.3779], ["Si", 0.6239, 0.8788, 0.378], ["Si", 0.88, 0.6242, 0.3741], ["Si", 0.9987, 0.2497, 0.3332], ["Si", 0.2489, 0.9938, 0.3325], ["Si", 0.0022, 0.7533, 0.3335], ["Si", 0.2513, 0.4982, 0.3321], ["Si", 0.5016, 0.2532, 0.3318], ["Si", 0.7523, 0.0006, 0.3348], ["Si", 0.5016, 0.7552, 0.3333], ["Si", 0.7529, 0.5006, 0.3325], ["Si", 0.125, 0.125, 0.2906], ["Si", 0.375, 0.375, 0.2906], ["Si", 0.125, 0.625, 0.2906], ["Si", 0.375, 0.875, 0.2906], ["Si", 0.625, 0.125, 0.2906], ["Si", 0.875, 0.375, 0.2906], ["Si", 0.625, 0.625, 0.2906], ["Si", 0.875, 0.875, 0.2906], ["Si", 0.0, 0.0, 0.2491], ["Si", 0.25, 0.25, 0.2491], ["Si", 0.0, 0.5, 0.2491], ["Si", 0.25, 0.75, 0.2491], ["Si", 0.5, 0.0, 0.2491], ["Si", 0.75, 0.25, 0.2491], ["Si", 0.5, 0.5, 0.2491], ["Si", 0.75, 0.75, 0.2491], ["Si", 0.125, 0.375, 0.2076], ["Si", 0.375, 0.125, 0.2076], ["Si", 0.125, 0.875, 0.2076], ["Si", 0.375, 0.625, 0.2076], ["Si", 0.625, 0.375, 0.2076], ["Si", 0.875, 0.125, 0.2076], ["Si", 0.625, 0.875, 0.2076], ["Si", 0.875, 0.625, 0.2076], ["Si", 0.0, 0.25, 0.1661], ["Si", 0.25, 0.0, 0.1661], ["Si", 0.0, 0.75, 0.1661], ["Si", 0.25, 0.5, 0.1661], ["Si", 0.5, 0.25, 0.1661], ["Si", 0.75, 0.0, 0.1661], ["Si", 0.5, 0.75, 0.1661], ["Si", 0.75, 0.5, 0.1661], ["Si", 0.125, 0.125, 0.1246], ["Si", 0.375, 0.375, 0.1246], ["Si", 0.125, 0.625, 0.1246], ["Si", 0.375, 0.875, 0.1246], ["Si", 0.625, 0.125, 0.1246], ["Si", 0.875, 0.375, 0.1246], ["Si", 0.625, 0.625, 0.1246], ["Si", 0.875, 0.875, 0.1246], ["Si", 0.9972, 0.006, 0.0831], ["Si", 0.256, 0.2447, 0.0827], ["Si", 0.0028, 0.4963, 0.0817], ["Si", 0.2518, 0.748, 0.0811], ["Si", 0.5018, 0.9993, 0.0814], ["Si", 0.7525, 0.2499, 0.081], ["Si", 0.4956, 0.5047, 0.0818], ["Si", 0.749, 0.7501, 0.0829], ["Si", 0.1332, 0.3686, 0.0413], ["Si", 0.3814, 0.123, 0.038], ["Si", 0.1291, 0.8854, 0.0436], ["Si", 0.3683, 0.6209, 0.0354], ["Si", 0.6295, 0.3841, 0.0419], ["Si", 0.877, 0.1259, 0.0369], ["Si", 0.627, 0.8755, 0.0393], ["Si", 0.8735, 0.6228, 0.0419], ["Si", 0.031, 0.2305, 0.998], ["Si", 0.2346, 0.0171, 0.9963], ["Si", 0.9866, 0.771, 0.0078], ["Si", 0.2705, 0.4584, 0.993], ["Si", 0.4963, 0.2722, 0.0008], ["Si", 0.7761, 0.9728, 0.9962], ["Si", 0.5181, 0.7335, 0.9982], ["Si", 0.7282, 0.5286, 0.9973], ["O", 0.4798, 0.0699, 0.6394], ["Zn", 0.4063, 0.2322, 0.6626], ["O", 0.016, 0.2396, 0.7235], ["Zn", 0.3812, 0.7535, 0.812], ["Zn", 0.6796, 0.5228, 0.5855], ["O", 0.0641, 0.5256, 0.7562], ["O", 0.072, 0.7058, 0.9737], ["Zn", 0.641, 0.0715, 0.7582], ["Zr", 0.9664, 0.4208, 0.6065], ["O", 0.6328, 0.6242, 0.4248], ["O", 0.1614, 0.4315, 0.8427], ["O", 0.5738, 0.0209, 0.8109], ["O", 0.8692, 0.6924, 0.6966], ["O", 0.3173, 0.2726, 0.4491], ["O", 0.1378, 0.215, 0.8837], ["Zn", 0.5814, 0.2211, 0.8302], ["Zr", 0.6563, 0.06, 0.6595], ["Zn", 0.4322, 0.6632, 0.4897], ["O", 0.4085, 0.2199, 0.8279], ["O", 0.3911, 0.3693, 0.9853], ["O", 0.2555, 0.7264, 0.8946], ["O", 0.742, 0.0057, 0.9472], ["Zn", 0.8469, 0.9125, 0.4945], ["Zn", 0.9998, 0.6551, 0.6524], ["Zn", 0.1629, 0.6841, 0.7484], ["Zn", 0.7366, 0.5531, 0.7802], ["O", 0.7665, 0.4797, 0.9514], ["Zr", 0.0816, 0.3831, 0.9083], ["O", 0.0924, 0.8063, 0.5308], ["O", 0.7942, 0.7715, 0.4583], ["Zn", 0.5574, 0.9274, 0.5187], ["Zr", 0.0766, 0.7491, 0.9152], ["O", 0.2631, 0.0328, 0.5364], ["O", 0.7875, 0.4445, 0.6254], ["O", 0.3158, 0.8482, 0.6274], ["O", 0.1392, 0.1245, 0.429], ["O", 0.8202, 0.7972, 0.5439], ["Zr", 0.3704, 0.1487, 0.5038], ["O", 0.0079, 0.9859, 0.6922], ["Zr", 0.1476, 0.8955, 0.812], ["O", 0.2075, 0.056, 0.6246], ["O", 0.7722, 0.1793, 0.6907], ["O", 0.7694, 0.2866, 0.4623], ["Zn", 0.9449, 0.1488, 0.6761], ["O", 0.277, 0.967, 0.951], ["Zn", 0.7008, 0.7265, 0.6745], ["Zr", 0.1816, 0.4303, 0.7155], ["O", 0.6904, 0.1963, 0.6085], ["O", 0.8805, 0.7381, 0.9114], ["Zn", 0.5788, 0.431, 0.5073], ["O", 0.0465, 0.4897, 0.6723], ["O", 0.9044, 0.3954, 0.8858], ["Zn", 0.9201, 0.5304, 0.7178], ["O", 0.0406, 0.8173, 0.6315], ["O", 0.3247, 0.9368, 0.7842], ["Zn", 0.6865, 0.3424, 0.9304], ["O", 0.728, 0.5154, 0.5223], ["O", 0.5602, 0.7555, 0.5091], ["Zr", 0.1748, 0.9142, 0.6646], ["Zr", 0.8624, 0.9307, 0.9019], ["Zn", 0.8635, 0.564, 0.9018], ["O", 0.9308, 0.2829, 0.809], ["O", 0.651, 0.6825, 0.6164], ["O", 0.9927, 0.2991, 0.9564], ["O", 0.8592, 0.5715, 0.8196], ["O", 0.9755, 0.5996, 0.5961], ["O", 0.3641, 0.5776, 0.6122], ["Zn", 0.6719, 0.1657, 0.4936], ["Zr", 0.8749, 0.8771, 0.7377], ["O", 0.528, 0.4336, 0.5664], ["O", 0.2382, 0.2729, 0.6831], ["Zn", 0.5489, 0.2431, 0.5765], ["O", 0.1309, 0.6163, 0.4288], ["O", 0.5118, 0.7415, 0.6857], ["Zn", 0.1611, 0.0564, 0.9099], ["O", 0.8816, 0.8662, 0.9886], ["Zr", 0.4035, 0.8986, 0.7293], ["Zn", 0.393, 0.0483, 0.838], ["Zn", 0.9987, 0.4586, 0.8125], ["O", 0.7122, 0.0118, 0.5114], ["Zn", 0.2745, 0.3181, 0.8228], ["Zn", 0.198, 0.6015, 0.8546], ["Zn", 0.8347, 0.2476, 0.866], ["O", 0.1581, 0.378, 0.5967], ["O", 0.25, 0.9615, 0.863], ["O", 0.4695, 0.4975, 0.4608], ["Zn", 0.7245, 0.6861, 0.5073], ["O", 0.4821, 0.0112, 0.8926], ["O", 0.6619, 0.2445, 0.7768], ["Zn", 0.0915, 0.9808, 0.5258], ["Zr", 0.4583, 0.725, 0.6258], ["Zn", 0.8972, 0.9065, 0.6455], ["Zn", 0.9752, 0.7481, 0.5679], ["Zn", 0.6949, 0.8392, 0.5832], ["Zn", 0.8622, 0.4116, 0.4992], ["O", 0.8983, 0.0829, 0.8685], ["Zn", 0.1953, 0.692, 0.5104], ["O", 0.9915, 0.9745, 0.4667], ["O", 0.2626, 0.297, 0.5263], ["O", 0.2514, 0.7964, 0.7082], ["O", 0.4726, 0.7913, 0.9553], ["O", 0.1333, 0.1249, 0.9832], ["O", 0.2337, 0.3052, 0.7632], ["Zn", 0.037, 0.1559, 0.8384], ["O", 0.5277, 0.2625, 0.5049], ["O", 0.9934, 0.1089, 0.5478], ["Zr", 0.3867, 0.8605, 0.9074], ["O", 0.553, 0.3009, 0.6849], ["O", 0.5804, 0.5226, 0.7598], ["O", 0.7746, 0.9805, 0.6124], ["O", 0.2048, 0.4596, 0.9488], ["O", 0.5112, 0.864, 0.5855], ["Zr", 0.8483, 0.2408, 0.7562], ["O", 0.5471, 0.0113, 0.7142], ["O", 0.0534, 0.5744, 0.8928], ["O", 0.763, 0.7844, 0.7769], ["O", 0.7592, 0.8591, 0.8554], ["Zn", 0.5948, 0.3661, 0.7361], ["O", 0.6243, 0.6325, 0.9871], ["O", 0.2968, 0.7499, 0.4614], ["Zr", 0.3703, 0.0061, 0.5936], ["O", 0.0354, 0.9351, 0.9231], ["O", 0.4889, 0.7827, 0.856], ["O", 0.9727, 0.2289, 0.6264], ["O", 0.1065, 0.072, 0.7918], ["Zr", 0.3318, 0.4301, 0.5775], ["O", 0.5795, 0.2294, 0.9614], ["O", 0.6642, 0.2391, 0.8826], ["O", 0.6297, 0.1321, 0.426], ["O", 0.8258, 0.044, 0.7595], ["Zr", 0.1726, 0.1509, 0.7395], ["Zn", 0.3042, 0.4185, 0.4815], ["O", 0.8046, 0.4153, 0.7383], ["Zn", 0.0911, 0.256, 0.544], ["O", 0.4997, 0.7744, 0.7681], ["O", 0.7548, 0.9019, 0.6859], ["O", 0.4515, 0.0194, 0.4626], ["O", 0.0231, 0.8282, 0.8512], ["Zr", 0.622, 0.849, 0.8173], ["Zn", 0.5995, 0.0996, 0.9208], ["Zn", 0.8857, 0.7428, 0.8277], ["O", 0.2751, 0.0319, 0.7068], ["O", 0.3082, 0.5507, 0.7224], ["O", 0.2192, 0.7057, 0.8061], ["O", 0.9446, 0.3641, 0.5487], ["Zn", 0.4678, 0.623, 0.7311], ["O", 0.4862, 0.0789, 0.5488], ["O", 0.9735, 0.4602, 0.4584], ["Zn", 0.7026, 0.3232, 0.6541], ["Zn", 0.8556, 0.1336, 0.5843], ["Zn", 0.1619, 0.2257, 0.6296], ["O", 0.2992, 0.5528, 0.5205], ["O", 0.3826, 0.2664, 0.603], ["O", 0.0359, 0.8241, 0.763]]}, "structure_after_r2scan": {"lattice_angstrom": [[10.88, 0.0, 0.0], [0.0, 10.88, 0.0], [0.0, 0.0, 32.756]], "sites_fractional": [["Si", 0.0281, 0.0223, 0.4214], ["Si", 0.2343, 0.2264, 0.4104], ["Si", 0.0206, 0.5205, 0.4179], ["Si", 0.2352, 0.7247, 0.4161], ["Si", 0.5136, 0.0348, 0.4169], ["Si", 0.734, 0.2402, 0.4157], ["Si", 0.5226, 0.5271, 0.4144], ["Si", 0.7345, 0.732, 0.4138], ["Si", 0.1235, 0.3775, 0.375], ["Si", 0.3756, 0.1233, 0.3703], ["Si", 0.126, 0.8754, 0.378], ["Si", 0.3761, 0.6256, 0.3731], ["Si", 0.6252, 0.3781, 0.3746], ["Si", 0.8806, 0.1255, 0.3782], ["Si", 0.6212, 0.8804, 0.3777], ["Si", 0.8791, 0.6255, 0.3745], ["Si", 0.999, 0.2506, 0.3333], ["Si", 0.2485, 0.9942, 0.3321], ["Si", 0.0019, 0.7532, 0.3332], ["Si", 0.2506, 0.498, 0.3322], ["Si", 0.5013, 0.2535, 0.3316], ["Si", 0.7518, 0.0014, 0.3346], ["Si", 0.5012, 0.755, 0.3329], ["Si", 0.7529, 0.501, 0.3325], ["Si", 0.125, 0.125, 0.2906], ["Si", 0.375, 0.375, 0.2906], ["Si", 0.125, 0.625, 0.2906], ["Si", 0.375, 0.875, 0.2906], ["Si", 0.625, 0.125, 0.2906], ["Si", 0.875, 0.375, 0.2906], ["Si", 0.625, 0.625, 0.2906], ["Si", 0.875, 0.875, 0.2906], ["Si", 0.0, 0.0, 0.2491], ["Si", 0.25, 0.25, 0.2491], ["Si", 0.0, 0.5, 0.2491], ["Si", 0.25, 0.75, 0.2491], ["Si", 0.5, 0.0, 0.2491], ["Si", 0.75, 0.25, 0.2491], ["Si", 0.5, 0.5, 0.2491], ["Si", 0.75, 0.75, 0.2491], ["Si", 0.125, 0.375, 0.2076], ["Si", 0.375, 0.125, 0.2076], ["Si", 0.125, 0.875, 0.2076], ["Si", 0.375, 0.625, 0.2076], ["Si", 0.625, 0.375, 0.2076], ["Si", 0.875, 0.125, 0.2076], ["Si", 0.625, 0.875, 0.2076], ["Si", 0.875, 0.625, 0.2076], ["Si", 0.0, 0.25, 0.1661], ["Si", 0.25, 0.0, 0.1661], ["Si", 0.0, 0.75, 0.1661], ["Si", 0.25, 0.5, 0.1661], ["Si", 0.5, 0.25, 0.1661], ["Si", 0.75, 0.0, 0.1661], ["Si", 0.5, 0.75, 0.1661], ["Si", 0.75, 0.5, 0.1661], ["Si", 0.125, 0.125, 0.1246], ["Si", 0.375, 0.375, 0.1246], ["Si", 0.125, 0.625, 0.1246], ["Si", 0.375, 0.875, 0.1246], ["Si", 0.625, 0.125, 0.1246], ["Si", 0.875, 0.375, 0.1246], ["Si", 0.625, 0.625, 0.1246], ["Si", 0.875, 0.875, 0.1246], ["Si", 0.9964, 0.0056, 0.0835], ["Si", 0.2547, 0.2449, 0.0829], ["Si", 0.0012, 0.4971, 0.082], ["Si", 0.2505, 0.7479, 0.0814], ["Si", 0.5002, 0.9997, 0.0819], ["Si", 0.7512, 0.2503, 0.0815], ["Si", 0.4933, 0.5053, 0.082], ["Si", 0.7479, 0.7499, 0.083], ["Si", 0.1286, 0.3673, 0.042], ["Si", 0.378, 0.1208, 0.0382], ["Si", 0.1257, 0.883, 0.044], ["Si", 0.3624, 0.6185, 0.0352], ["Si", 0.6255, 0.3818, 0.0427], ["Si", 0.8726, 0.124, 0.0377], ["Si", 0.6213, 0.8732, 0.0401], ["Si", 0.8704, 0.6209, 0.0417], ["Si", 0.0267, 0.2272, 0.9998], ["Si", 0.2293, 0.0147, 0.9973], ["Si", 0.9814, 0.771, 0.0082], ["Si", 0.2641, 0.4542, 0.9937], ["Si", 0.4911, 0.2711, 0.0018], ["Si", 0.7692, 0.9711, 0.998], ["Si", 0.5124, 0.7315, 0.9993], ["Si", 0.7211, 0.5271, 0.9988], ["O", 0.4711, 0.0725, 0.6399], ["Zn", 0.3932, 0.2331, 0.6618], ["O", 0.998, 0.253, 0.7245], ["Zn", 0.3734, 0.7406, 0.8128], ["Zn", 0.6696, 0.5249, 0.5846], ["O", 0.046, 0.5189, 0.7575], ["O", 0.066, 0.7066, 0.9735], ["Zn", 0.6346, 0.0643, 0.7575], ["Zr", 0.9556, 0.4191, 0.6062], ["O", 0.6311, 0.626, 0.4267], ["O", 0.1462, 0.4239, 0.8436], ["O", 0.5658, 0.0166, 0.8105], ["O", 0.8515, 0.6849, 0.6996], ["O", 0.3146, 0.2726, 0.4499], ["O", 0.1231, 0.2074, 0.8844], ["Zn", 0.5656, 0.2121, 0.83], ["Zr", 0.6492, 0.0541, 0.6575], ["Zn", 0.4239, 0.6645, 0.4903], ["O", 0.3925, 0.2132, 0.8292], ["O", 0.3863, 0.3675, 0.9858], ["O", 0.246, 0.7178, 0.8953], ["O", 0.7304, 0.0053, 0.9494], ["Zn", 0.8399, 0.9147, 0.4929], ["Zn", 0.9872, 0.6499, 0.6551], ["Zn", 0.1574, 0.6736, 0.7482], ["Zn", 0.7159, 0.5349, 0.7843], ["O", 0.7584, 0.4755, 0.9529], ["Zr", 0.0707, 0.3754, 0.9096], ["O", 0.0826, 0.8019, 0.5306], ["O", 0.7903, 0.7742, 0.4575], ["Zn", 0.548, 0.9334, 0.5119], ["Zr", 0.0669, 0.7453, 0.9149], ["O", 0.2534, 0.032, 0.5361], ["O", 0.7759, 0.4407, 0.6239], ["O", 0.3081, 0.8461, 0.6292], ["O", 0.1372, 0.1257, 0.4304], ["O", 0.8076, 0.7949, 0.5419], ["Zr", 0.3609, 0.1483, 0.5041], ["O", 0.0306, 0.0193, 0.6979], ["Zr", 0.1386, 0.8848, 0.8119], ["O", 0.2027, 0.0542, 0.6255], ["O", 0.7557, 0.1765, 0.6892], ["O", 0.7654, 0.2892, 0.4622], ["Zn", 0.9318, 0.1568, 0.6767], ["O", 0.2682, 0.9621, 0.9518], ["Zn", 0.6911, 0.7214, 0.6745], ["Zr", 0.1616, 0.4185, 0.7171], ["O", 0.6794, 0.1923, 0.6073], ["O", 0.8717, 0.7331, 0.9117], ["Zn", 0.5693, 0.4319, 0.5077], ["O", 0.0274, 0.4832, 0.6733], ["O", 0.8903, 0.3858, 0.8887], ["Zn", 0.9024, 0.5226, 0.7193], ["O", 0.0319, 0.8169, 0.6456], ["O", 0.3209, 0.9234, 0.7878], ["Zn", 0.6831, 0.3369, 0.9304], ["O", 0.72, 0.5169, 0.522], ["O", 0.5508, 0.7592, 0.5105], ["Zr", 0.1751, 0.9169, 0.6684], ["Zr", 0.8481, 0.9278, 0.9046], ["Zn", 0.8539, 0.5565, 0.9048], ["O", 0.9161, 0.2767, 0.8105], ["O", 0.6406, 0.6809, 0.6165], ["O", 0.9847, 0.2949, 0.9584], ["O", 0.8397, 0.5624, 0.8224], ["O", 0.9651, 0.6024, 0.5983], ["O", 0.3501, 0.5766, 0.6124], ["Zn", 0.6668, 0.1681, 0.4928], ["Zr", 0.8665, 0.868, 0.7384], ["O", 0.5166, 0.4382, 0.5662], ["O", 0.2217, 0.2659, 0.683], ["Zn", 0.539, 0.2416, 0.5745], ["O", 0.1311, 0.6209, 0.4308], ["O", 0.5062, 0.7289, 0.6876], ["Zn", 0.1517, 0.0505, 0.9107], ["O", 0.8754, 0.8659, 0.9888], ["Zr", 0.4021, 0.8913, 0.7319], ["Zn", 0.3758, 0.0416, 0.8379], ["Zn", 0.9851, 0.4543, 0.8131], ["O", 0.707, 0.0138, 0.511], ["Zn", 0.2564, 0.3089, 0.8213], ["Zn", 0.1855, 0.5927, 0.8554], ["Zn", 0.8215, 0.2413, 0.8654], ["O", 0.1485, 0.3791, 0.5977], ["O", 0.2354, 0.9526, 0.8641], ["O", 0.4651, 0.4991, 0.4611], ["Zn", 0.7131, 0.6852, 0.5036], ["O", 0.4716, 0.0042, 0.8919], ["O", 0.6478, 0.2369, 0.7767], ["Zn", 0.0835, 0.9788, 0.5241], ["Zr", 0.4477, 0.7202, 0.6278], ["Zn", 0.8858, 0.8979, 0.6407], ["Zn", 0.9581, 0.728, 0.5608], ["Zn", 0.6773, 0.8372, 0.5789], ["Zn", 0.8553, 0.4157, 0.498], ["O", 0.8839, 0.0756, 0.8691], ["Zn", 0.1809, 0.6917, 0.5042], ["O", 0.9883, 0.9751, 0.4666], ["O", 0.2516, 0.2976, 0.5258], ["O", 0.2545, 0.7934, 0.7104], ["O", 0.4657, 0.7888, 0.9562], ["O", 0.1291, 0.1229, 0.9842], ["O", 0.2101, 0.2943, 0.7634], ["Zn", 0.0241, 0.1454, 0.8386], ["O", 0.5218, 0.2603, 0.5082], ["O", 0.986, 0.1076, 0.5478], ["Zr", 0.3772, 0.853, 0.908], ["O", 0.5354, 0.3147, 0.6836], ["O", 0.5573, 0.5094, 0.7652], ["O", 0.7665, 0.9763, 0.6099], ["O", 0.1969, 0.4525, 0.9494], ["O", 0.5025, 0.8636, 0.5897], ["Zr", 0.8357, 0.2369, 0.7571], ["O", 0.5469, 0.9987, 0.713], ["O", 0.0417, 0.5669, 0.8946], ["O", 0.7591, 0.7898, 0.7799], ["O", 0.7431, 0.8529, 0.8592], ["Zn", 0.5828, 0.3601, 0.7363], ["O", 0.6193, 0.6315, 0.9877], ["O", 0.2948, 0.7578, 0.4608], ["Zr", 0.3639, 0.0026, 0.5941], ["O", 0.0235, 0.9298, 0.9229], ["O", 0.4783, 0.7746, 0.8572], ["O", 0.9603, 0.2287, 0.6256], ["O", 0.0968, 0.0624, 0.792], ["Zr", 0.321, 0.4312, 0.5767], ["O", 0.5732, 0.2277, 0.962], ["O", 0.6505, 0.2359, 0.8824], ["O", 0.6268, 0.134, 0.4272], ["O", 0.8193, 0.0417, 0.7578], ["Zr", 0.1506, 0.137, 0.737], ["Zn", 0.2941, 0.4205, 0.4806], ["O", 0.7832, 0.4116, 0.7404], ["Zn", 0.0808, 0.2558, 0.5418], ["O", 0.4955, 0.7641, 0.7699], ["O", 0.758, 0.9, 0.6843], ["O", 0.4492, 0.02, 0.4625], ["O", 0.0136, 0.8151, 0.8499], ["Zr", 0.6107, 0.8457, 0.8192], ["Zn", 0.583, 0.0983, 0.9213], ["Zn", 0.8661, 0.7326, 0.8331], ["O", 0.28, 0.0298, 0.7107], ["O", 0.2883, 0.5436, 0.7254], ["O", 0.2102, 0.6958, 0.8065], ["O", 0.937, 0.3658, 0.5481], ["Zn", 0.4534, 0.6111, 0.7327], ["O", 0.4763, 0.0716, 0.5483], ["O", 0.9762, 0.468, 0.4608], ["Zn", 0.6838, 0.3218, 0.6518], ["Zn", 0.8459, 0.1318, 0.5829], ["Zn", 0.1503, 0.222, 0.628], ["O", 0.2886, 0.5549, 0.5191], ["O", 0.3739, 0.2666, 0.6018], ["O", 0.033, 0.8192, 0.7598]]}, "definitions": "The barrier for holes is the channel's valence edge less the insulator's, and that for electrons is the insulator's conduction edge less the channel's. By our own rule, the glass's valence edge passes over one filled level for every 20 anions, which in oxides usually puts it 0.2 to 0.7 eV under the highest, and with nitrogen can put it further. Its conduction edge passes over up to as many empty levels that are spread over fewer than ten atoms.", "run_times": ["r²SCAN and HSE06 on the channel's crystal in our DFT code (8 atoms): 26 s on 16 vCPUs (Intel Xeon).", "melt, quench and vibrations of the glass with PET-MAD, 6 runs (122 atoms): 2,888 to 3,012 s each on 4 vCPUs (AMD EPYC).", "r²SCAN relaxation of the glass in our DFT code, 6 runs (122 atoms): 126 to 508 s each on 16 vCPUs (AMD EPYC).", "levels of the glass in our DFT code, once with HSE06 and twice with dielectric-dependent PBE0, 6 runs (122 atoms): 383 to 909 s each on 16 vCPUs (AMD EPYC, Intel Xeon).", "melt and quench of the insulator on the channel with PET-MAD, 10 runs (242 atoms): 646 to 1,428 s each on 16 vCPUs (AMD EPYC, Intel Xeon).", "r²SCAN relaxation of the stack in our DFT code, 10 runs (242 atoms): 159 to 606 s each on 16 vCPUs (AMD EPYC, Intel Xeon)."]}